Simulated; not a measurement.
{"formula": "Rb4MgPu3O12", "space_group": "Im-3m", "property": "magnetic ground state among collinear orders", "method": {"name": "r²SCAN", "program": "dft", "known_error": "On compounds of Ce, Yb and the actinides in our tests, it told rightly whether a magnet has a net moment or is an antiferromagnet in 29 of 41, and gave moments to 30 of 43 that have no magnetic order."}, "notes": ["The moments are spins alone, and a site's is that within a sphere whose radius is about 0.4 of its atom's shortest bond.", "A label such as O1 counts that element's sites, in the structure's order.", "The values with spin–orbit coupling rest on a further run, with no atom moved and the spins started along c. All the others leave it out. A small change in an actinide's spin doesn't show that the coupling matters little.", "A partly filled 5f shell has several states in r²SCAN, and a calculation can end in one that is up to 0.1 eV per atom above the lowest, with another gap and another ranking of the magnetic orders.", "The moments on plutonium are the spins alone, without the orbital moment, which opposes the spin and is usually as large or larger. The real moments on plutonium, and their order, may be quite different, or they may vanish.", "r²SCAN puts the filled 5f levels of plutonium too high and the empty ones too low, so the real gap may be much wider than r²SCAN's, as it was by 1.5 to 2 eV in our tests of three dioxides.", "The ground state's two gaps alone don't show whether spin–orbit coupling has inverted the bands.", "With spin–orbit coupling a gap in r²SCAN is usually too narrow, unless the bands are inverted, so it needn't be nearer the real one than the gap without."], "caution": "Some of these results are doubtful; see the notes after them.", "values": {"magnetic_order": "ferromagnetic", "kind_of_order_is_decided_in_this_method": true, "net_moment_μB_per_formula_unit": 6.0, "magnetisation_T": 0.23, "site_moments_μB": {"Pu": 2.02, "O1": -0.11, "O2": -0.14}, "with_spin_orbit": {"sizes_of_spin_moments_μB": {"Pu": 1.86}, "net_spin_moment_μB_per_formula_unit": 5.65}, "without_it_on_the_same_k_points": {"sizes_of_spin_moments_μB": {"Pu": 2.02}, "net_spin_moment_μB_per_formula_unit": 6.0}, "list_of_orders": [{"order": "parallel spins", "energy_meV_per_magnetic_atom": 0}, {"order": "spins opposed in 1/6 of the Pu–Pu pairs at 4.24 Å and 1/3 at 5.99 Å", "energy_meV_per_magnetic_atom": 7.3}, {"order": "spins opposed in 1/3 of the Pu–Pu pairs at 4.24 Å and half at 5.99 Å", "energy_meV_per_magnetic_atom": 14.4}, {"order": "spins opposed in 1/3 of the Pu–Pu pairs at 4.24 Å and 2/3 at 5.99 Å", "energy_meV_per_magnetic_atom": 14.9}, {"order": "spins opposed in all of the Pu–Pu pairs at 4.24 Å and none at 5.99 Å", "energy_meV_per_magnetic_atom": 47}]}, "structure": {"cell": {"a": 8.474}, "sites": [["Rb", "8c", 0.25, 0.25, 0.25], ["Mg", "2a", 0, 0, 0], ["Pu", "6b", 0, 0.5, 0.5], ["O", "12d", 0.25, 0, 0.5], ["O", "12e", 0.2696, 0, 0]], "relaxed_in": "r²SCAN", "starting_structure": "a calculated one from the Alexandria database"}, "ground_state": {"method": "r²SCAN", "program": "dft", "energy_above_hull_meV_per_atom": 56}, "notes_on_the_results": {"notes": ["By their coarse meshes of k-points, the list's energies can be several meV off.", "The pairs that O bridges at over 140° are Pu–O–Pu at 4.24 Å (180°).", "This is the lowest state found from seven collinear starts. The list's distances and energies, per Pu, are from rougher runs with fewer k-points, on the structure relaxed from parallel spins. With the full k-points, and relaxed only where that promised a gain, the best other state of short period (spins opposed in 1/3 of the pairs at 4.24 Å and half at 5.99 Å) lies 14.2 meV per Pu higher. An order that turns over less often, as with two layers up and two down, or unevenly, as with one spin in four, lies closer to parallel spins, at +7.0 meV per Pu with the full k-points, but isn't counted as the best other state. The list leaves out further states, from +30 up."]}}